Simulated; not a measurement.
{"formula": "ZnMnCr4S8", "space_group": "F-43m", "property": "effective masses", "method": {"name": "r²SCAN without spin–orbit coupling or phonons, as the bare bands' conductivity masses, averaged over each edge's carriers at 300 K", "program": "The DFT code and BoltzTraP2 26.3.1", "known_error": "We have no test on magnets, whose masses depend strongly on the functional."}, "notes": ["The distance to the next band is the least at one k-point, among the states within 0.1 eV of the edge.", "A density-of-states mass is that of one band with both spins which would hold as many carriers.", "Spin–orbit coupling splits a degenerate valence top, and in our tests on nine cubic crystals made the holes' density-of-states mass 1.8 times lighter.", "The moments are held in their order, which a real crystal may have lost at 300 K. Another order, even of nearly the same energy, can halve or double a heavy mass.", "The remaining notes are on the crystal's structure and ground state.", "r²SCAN can choose the wrong magnetic order, or give one to a crystal that really has none."], "caution": "Some of these results are doubtful; see the notes after them.", "structure": {"cell": {"a": 10.045}, "sites": [["Zn", "4a", 0, 0, 0], ["Mn", "4c", 0.25, 0.25, 0.25], ["Cr", "16e", 0.6246, 0.6246, 0.6246], ["S", "16e", 0.3861, 0.3861, 0.3861], ["S", "16e", 0.8651, 0.8651, 0.8651]], "relaxed_in": "r²SCAN", "starting_structure": "a calculated one from the Materials Project"}, "values": {"electron_mass_mₑ": 0.37, "electron_density_of_states_mass_mₑ": 0.22, "effective_density_of_conduction_states_at_300_K_per_cm3": 2.6e+18, "conduction_bottom_at": "Γ", "distance_to_the_next_conduction_band_of_its_spin_eV": 0.37, "distance_to_the_conduction_bottom_of_the_other_spin_eV": 0.23, "hole_mass_mₑ": 0.73, "hole_density_of_states_mass_mₑ": 1.2, "effective_density_of_valence_states_at_300_K_per_cm3": 3.3e+19, "valence_top_at": "Γ", "distance_to_the_next_valence_band_of_its_spin_eV": 0.0, "distance_to_the_valence_top_of_the_other_spin_eV": 0.36}, "ground_state": {"method": "r²SCAN", "program": "dft", "energy_above_hull_meV_per_atom": 1, "magnetic_order": "ferrimagnetic"}, "notes_on_the_results": {"notes": ["Three bands of one spin meet at the valence top.", "The gap of these bands, 0.99 eV, is well under HSE06's, 1.85, but HSE06 can overstate the gaps of such compounds, so either may be the nearer.", "The remaining notes are on the crystal's structure and ground state.", "Without a U, the gap in r²SCAN of a compound with moments on an open d shell can be several times too narrow."]}, "run_times": {"this_property": ["r²SCAN single point with band energies, 6 runs (14 atoms, 6×6×6 k-mesh, spin-polarised): from 10 s (bands at 16 k-points) to 42 s (bands at 320 k-points) on 16 vCPUs (AMD EPYC), summing to 2.6 min.", "BoltzTraP2, band interpolation and Boltzmann transport (14 atoms, 11 bands, 223 irreducible k-points): 10 s on 4 vCPUs (AMD EPYC).", "Together these used 43 vCPU-minutes."]}}